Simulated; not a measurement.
{"material": "amorphous Mg₂Nb₂O₇ on GaN", "family": "amorphous insulators on GaN and silicon carbide", "design": {"channel": "GaN", "host": "Mg", "guest": "Nb", "share": 0.5, "nitrogen": 0}, "what": "one periodic stack of amorphous Mg₂Nb₂O₇ and GaN(0001), with two interfaces", "formula": "Ga120Mg20Nb20H18N120O79", "method": "Quenched from the melt with the learned potential PET-MAD, and partly relaxed in r²SCAN with the channel's inner planes held. The barriers use this stack's line-up, HSE06 edges for the channel, and dielectric-dependent PBE0 edges for the vibrating glass. The channel is two mirrored halves, whose backs are capped with hydrogen and face each other across a gap.", "check_against_measurements": {"summary": "Barriers for holes were compared with 18 photoemission values from three groups, mostly of simple oxides on GaN. A change of insulator within one group's values was 0.63 eV off, against 1.03 eV for predicting no change, but among the metal oxides alone it was hardly better than predicting no change. Barriers for electrons failed the same check (1.6 eV off, no better than no change), and oxynitrides, the interface's own dipole and the other properties are unchecked.", "properties": {"barrier for holes": {"bar": "missed, with an error in a change of 0.63 eV, where 0.5 was allowed and predicting no change gives 1.03", "least_change_taken_as_resolved": "0.65 eV"}}, "failed": {"barrier for electrons": "an error in a change of 1.63 eV, against a bar of 0.50 and 1.60 for predicting no change"}}, "known_limit": "Against 12 measured cases on GaN and SiC, ten of this method's conduction edges were within about 0.8 eV, as often high as low. MgO's was about 3 eV too low, and that of an oxide of Al and Ti 1.5 eV too high. So a change in the barrier for electrons between insulators was no better than predicting none.", "caveats": ["By our own rule, a cell is partly crystallised if its cations' strongest Bragg peak is over half a perfect crystal's. Glassy ones have 0.15 to 0.4 of it, and some lie between.", "The hybrid's gaps of these glasses can miss those of real films by about 2 eV either way. Silica's is 9.9 eV against a measured 8.9 (Afanas'ev and Stesmans, 2000), and MgO's barriers on GaN are 2.3 eV for holes and 0.1 for electrons, against a measured 1.2 and 2.8 (Supardan and colleagues, 2019)."], "against_photoemission": "This very pair wasn't compared. In the check's MgO on GaN, the insulator's conduction edge over the channel's valence edge is 2.91 eV below one group's measured value, and the barrier for holes is 1.12 eV above one group's measured value. This design may miss by another amount.", "quench_ps": 13.8, "partly_crystallised": false, "strongest_bragg_peak_of_the_cations": 0.373, "barriers_ev": {"electrons": 1.118, "holes": 1.408}, "r2scan_gap_at_one_k_point_ev": 2.157, "largest_force_left_ev_angstrom": 0.038, "structure_from_learned_potential": {"lattice_angstrom": [[9.567, 5.524, 0.0], [-9.567, 5.524, 0.0], [0.0, 0.0, 46.49]], "sites_fractional": [["Ga", 0.9981, 0.5027, 0.6013], ["Ga", 0.1652, 0.839, 0.6021], ["Ga", 0.0016, 0.0037, 0.6072], ["Ga", 0.167, 0.3393, 0.6043], ["Ga", 0.3331, 0.6704, 0.6021], ["Ga", 0.3326, 0.1711, 0.6044], ["Ga", 0.4978, 0.5024, 0.6058], ["Ga", 0.6661, 0.8346, 0.6016], ["Ga", 0.4991, 0.0027, 0.6019], ["Ga", 0.6656, 0.338, 0.6041], ["Ga", 0.8321, 0.6712, 0.6048], ["Ga", 0.8343, 0.1711, 0.6025], ["N", 0.1659, 0.6712, 0.5893], ["N", 0.3332, 0.0055, 0.5894], ["N", 0.1661, 0.1713, 0.591], ["N", 0.3322, 0.5031, 0.5898], ["N", 0.4993, 0.8366, 0.5885], ["N", 0.4985, 0.3358, 0.5902], ["N", 0.6639, 0.6664, 0.5899], ["N", 0.8354, 0.0036, 0.5907], ["N", 0.6666, 0.1706, 0.5897], ["N", 0.8314, 0.5033, 0.5895], ["N", 0.9984, 0.8383, 0.5899], ["N", 0.0011, 0.3365, 0.589], ["Ga", 0.1668, 0.6674, 0.5473], ["Ga", 0.3333, 0.0012, 0.5475], ["Ga", 0.1663, 0.1668, 0.5486], ["Ga", 0.3335, 0.4998, 0.548], ["Ga", 0.4999, 0.8336, 0.547], ["Ga", 0.4996, 0.3337, 0.5483], ["Ga", 0.666, 0.6655, 0.5481], ["Ga", 0.8347, 0.0006, 0.5482], ["Ga", 0.6668, 0.1677, 0.5477], ["Ga", 0.8325, 0.5005, 0.5478], ["Ga", 0.9991, 0.8341, 0.5482], ["Ga", 0.0008, 0.3337, 0.5473], ["N", 0.0, 0.5, 0.5339], ["N", 0.1667, 0.8333, 0.5339], ["N", 0.0, 0.0, 0.5339], ["N", 0.1667, 0.3333, 0.5339], ["N", 0.3333, 0.6667, 0.5339], ["N", 0.3333, 0.1667, 0.5339], ["N", 0.5, 0.5, 0.5339], ["N", 0.6667, 0.8333, 0.5339], ["N", 0.5, 0.0, 0.5339], ["N", 0.6667, 0.3333, 0.5339], ["N", 0.8333, 0.6667, 0.5339], ["N", 0.8333, 0.1667, 0.5339], ["Ga", 0.0, 0.5, 0.4918], ["Ga", 0.1667, 0.8333, 0.4918], ["Ga", 0.0, 0.0, 0.4918], ["Ga", 0.1667, 0.3333, 0.4918], ["Ga", 0.3333, 0.6667, 0.4918], ["Ga", 0.3333, 0.1667, 0.4918], ["Ga", 0.5, 0.5, 0.4918], ["Ga", 0.6667, 0.8333, 0.4918], ["Ga", 0.5, 0.0, 0.4918], ["Ga", 0.6667, 0.3333, 0.4918], ["Ga", 0.8333, 0.6667, 0.4918], ["Ga", 0.8333, 0.1667, 0.4918], ["N", 0.1667, 0.6667, 0.478], ["N", 0.3333, 1.0, 0.478], ["N", 0.1667, 0.1667, 0.478], ["N", 0.3333, 0.5, 0.478], ["N", 0.5, 0.8333, 0.478], ["N", 0.5, 0.3333, 0.478], ["N", 0.6667, 0.6667, 0.478], ["N", 0.8333, 1.0, 0.478], ["N", 0.6667, 0.1667, 0.478], ["N", 0.8333, 0.5, 0.478], ["N", 0.0, 0.8333, 0.478], ["N", 1.0, 0.3333, 0.478], ["Ga", 0.1667, 0.6667, 0.4359], ["Ga", 0.3333, 1.0, 0.4359], ["Ga", 0.1667, 0.1667, 0.4359], ["Ga", 0.3333, 0.5, 0.4359], ["Ga", 0.5, 0.8333, 0.4359], ["Ga", 0.5, 0.3333, 0.4359], ["Ga", 0.6667, 0.6667, 0.4359], ["Ga", 0.8333, 1.0, 0.4359], ["Ga", 0.6667, 0.1667, 0.4359], ["Ga", 0.8333, 0.5, 0.4359], ["Ga", 0.0, 0.8333, 0.4359], ["Ga", 1.0, 0.3333, 0.4359], ["N", 0.0, 0.5, 0.4222], ["N", 0.1667, 0.8333, 0.4222], ["N", 0.0, 0.0, 0.4222], ["N", 0.1667, 0.3333, 0.4222], ["N", 0.3333, 0.6667, 0.4222], ["N", 0.3333, 0.1667, 0.4222], ["N", 0.5, 0.5, 0.4222], ["N", 0.6667, 0.8333, 0.4222], ["N", 0.5, 0.0, 0.4222], ["N", 0.6667, 0.3333, 0.4222], ["N", 0.8333, 0.6667, 0.4222], ["N", 0.8333, 0.1667, 0.4222], ["Ga", 0.0, 0.5, 0.3801], ["Ga", 0.1667, 0.8333, 0.3801], ["Ga", 0.0, 0.0, 0.3801], ["Ga", 0.1667, 0.3333, 0.3801], ["Ga", 0.3333, 0.6667, 0.3801], ["Ga", 0.3333, 0.1667, 0.3801], ["Ga", 0.5, 0.5, 0.3801], ["Ga", 0.6667, 0.8333, 0.3801], ["Ga", 0.5, 0.0, 0.3801], ["Ga", 0.6667, 0.3333, 0.3801], ["Ga", 0.8333, 0.6667, 0.3801], ["Ga", 0.8333, 0.1667, 0.3801], ["N", 0.1667, 0.6667, 0.3663], ["N", 0.3333, 1.0, 0.3663], ["N", 0.1667, 0.1667, 0.3663], ["N", 0.3333, 0.5, 0.3663], ["N", 0.5, 0.8333, 0.3663], ["N", 0.5, 0.3333, 0.3663], ["N", 0.6667, 0.6667, 0.3663], ["N", 0.8333, 1.0, 0.3663], ["N", 0.6667, 0.1667, 0.3663], ["N", 0.8333, 0.5, 0.3663], ["N", 0.0, 0.8333, 0.3663], ["N", 1.0, 0.3333, 0.3663], ["H", 0.3333, 1.0, 0.3443], ["H", 0.1667, 0.1667, 0.3443], ["H", 0.3333, 0.5, 0.3443], ["H", 0.5, 0.8333, 0.3443], ["H", 0.6667, 0.6667, 0.3443], ["H", 0.6667, 0.1667, 0.3443], ["H", 0.8333, 0.5, 0.3443], ["H", 0.0, 0.8333, 0.3443], ["H", 1.0, 0.3333, 0.3443], ["Ga", 0.002, 0.5047, 0.9995], ["Ga", 0.1693, 0.8364, 0.9987], ["Ga", 0.9989, 0.0065, 0.9954], ["Ga", 0.1707, 0.342, 0.001], ["Ga", 0.3338, 0.6675, 0.0028], ["Ga", 0.334, 0.1719, 0.0003], ["Ga", 0.5029, 0.5042, 0.0026], ["Ga", 0.6714, 0.834, 0.0005], ["Ga", 0.4999, 0.9998, 0.0009], ["Ga", 0.6679, 0.3337, 0.0004], ["Ga", 0.834, 0.6658, 0.0023], ["Ga", 0.8355, 0.1698, 0.0014], ["N", 0.1665, 0.6715, 0.0144], ["N", 0.3339, 0.0035, 0.0131], ["N", 0.1646, 0.169, 0.0128], ["N", 0.3363, 0.5034, 0.0158], ["N", 0.5042, 0.8351, 0.0136], ["N", 0.5028, 0.3351, 0.0141], ["N", 0.6696, 0.6688, 0.015], ["N", 0.836, 0.0029, 0.0135], ["N", 0.6664, 0.1658, 0.0142], ["N", 0.834, 0.4974, 0.0146], ["N", 0.0028, 0.8406, 0.0116], ["N", 0.0012, 0.338, 0.0138], ["Ga", 0.1658, 0.6673, 0.056], ["Ga", 0.333, 0.0003, 0.0556], ["Ga", 0.1654, 0.1662, 0.0551], ["Ga", 0.3334, 0.5, 0.0569], ["Ga", 0.5012, 0.8338, 0.056], ["Ga", 0.5006, 0.3331, 0.0561], ["Ga", 0.6671, 0.667, 0.0566], ["Ga", 0.8347, 0.0004, 0.0555], ["Ga", 0.6668, 0.1666, 0.056], ["Ga", 0.8336, 0.499, 0.0562], ["Ga", 0.0013, 0.8358, 0.0548], ["Ga", 0.0004, 0.3345, 0.0559], ["N", 0.0, 0.5, 0.0696], ["N", 0.1667, 0.8333, 0.0696], ["N", 0.0, 0.0, 0.0696], ["N", 0.1667, 0.3333, 0.0696], ["N", 0.3333, 0.6667, 0.0696], ["N", 0.3333, 0.1667, 0.0696], ["N", 0.5, 0.5, 0.0696], ["N", 0.6667, 0.8333, 0.0696], ["N", 0.5, 0.0, 0.0696], ["N", 0.6667, 0.3333, 0.0696], ["N", 0.8333, 0.6667, 0.0696], ["N", 0.8333, 0.1667, 0.0696], ["Ga", 0.0, 0.5, 0.1117], ["Ga", 0.1667, 0.8333, 0.1117], ["Ga", 0.0, 0.0, 0.1117], ["Ga", 0.1667, 0.3333, 0.1117], ["Ga", 0.3333, 0.6667, 0.1117], ["Ga", 0.3333, 0.1667, 0.1117], ["Ga", 0.5, 0.5, 0.1117], ["Ga", 0.6667, 0.8333, 0.1117], ["Ga", 0.5, 0.0, 0.1117], ["Ga", 0.6667, 0.3333, 0.1117], ["Ga", 0.8333, 0.6667, 0.1117], ["Ga", 0.8333, 0.1667, 0.1117], ["N", 0.1667, 0.6667, 0.1255], ["N", 0.3333, 1.0, 0.1255], ["N", 0.1667, 0.1667, 0.1255], ["N", 0.3333, 0.5, 0.1255], ["N", 0.5, 0.8333, 0.1255], ["N", 0.5, 0.3333, 0.1255], ["N", 0.6667, 0.6667, 0.1255], ["N", 0.8333, 1.0, 0.1255], ["N", 0.6667, 0.1667, 0.1255], ["N", 0.8333, 0.5, 0.1255], ["N", 0.0, 0.8333, 0.1255], ["N", 1.0, 0.3333, 0.1255], ["Ga", 0.1667, 0.6667, 0.1676], ["Ga", 0.3333, 1.0, 0.1676], ["Ga", 0.1667, 0.1667, 0.1676], ["Ga", 0.3333, 0.5, 0.1676], ["Ga", 0.5, 0.8333, 0.1676], ["Ga", 0.5, 0.3333, 0.1676], ["Ga", 0.6667, 0.6667, 0.1676], ["Ga", 0.8333, 1.0, 0.1676], ["Ga", 0.6667, 0.1667, 0.1676], ["Ga", 0.8333, 0.5, 0.1676], ["Ga", 0.0, 0.8333, 0.1676], ["Ga", 1.0, 0.3333, 0.1676], ["N", 0.0, 0.5, 0.1814], ["N", 0.1667, 0.8333, 0.1814], ["N", 0.0, 0.0, 0.1814], ["N", 0.1667, 0.3333, 0.1814], ["N", 0.3333, 0.6667, 0.1814], ["N", 0.3333, 0.1667, 0.1814], ["N", 0.5, 0.5, 0.1814], ["N", 0.6667, 0.8333, 0.1814], ["N", 0.5, 0.0, 0.1814], ["N", 0.6667, 0.3333, 0.1814], ["N", 0.8333, 0.6667, 0.1814], ["N", 0.8333, 0.1667, 0.1814], ["Ga", 0.0, 0.5, 0.2235], ["Ga", 0.1667, 0.8333, 0.2235], ["Ga", 0.0, 0.0, 0.2235], ["Ga", 0.1667, 0.3333, 0.2235], ["Ga", 0.3333, 0.6667, 0.2235], ["Ga", 0.3333, 0.1667, 0.2235], ["Ga", 0.5, 0.5, 0.2235], ["Ga", 0.6667, 0.8333, 0.2235], ["Ga", 0.5, 0.0, 0.2235], ["Ga", 0.6667, 0.3333, 0.2235], ["Ga", 0.8333, 0.6667, 0.2235], ["Ga", 0.8333, 0.1667, 0.2235], ["N", 0.1667, 0.6667, 0.2372], ["N", 0.3333, 1.0, 0.2372], ["N", 0.1667, 0.1667, 0.2372], ["N", 0.3333, 0.5, 0.2372], ["N", 0.5, 0.8333, 0.2372], ["N", 0.5, 0.3333, 0.2372], ["N", 0.6667, 0.6667, 0.2372], ["N", 0.8333, 1.0, 0.2372], ["N", 0.6667, 0.1667, 0.2372], ["N", 0.8333, 0.5, 0.2372], ["N", 0.0, 0.8333, 0.2372], ["N", 1.0, 0.3333, 0.2372], ["H", 0.3333, 1.0, 0.2592], ["H", 0.1667, 0.1667, 0.2592], ["H", 0.3333, 0.5, 0.2592], ["H", 0.5, 0.8333, 0.2592], ["H", 0.6667, 0.6667, 0.2592], ["H", 0.6667, 0.1667, 0.2592], ["H", 0.8333, 0.5, 0.2592], ["H", 0.0, 0.8333, 0.2592], ["H", 1.0, 0.3333, 0.2592], ["O", 0.1298, 0.5187, 0.6904], ["Mg", 0.9331, 0.4286, 0.8902], ["Nb", 0.3194, 0.3807, 0.7365], ["O", 0.1811, 0.8505, 0.6422], ["O", 0.5241, 0.8297, 0.7481], ["O", 0.9899, 0.1441, 0.8232], ["O", 0.8147, 0.0775, 0.7416], ["O", 0.0494, 0.8984, 0.7542], ["O", 0.1815, 0.3726, 0.9617], ["O", 0.9914, 0.1924, 0.6902], ["O", 0.9844, 0.6599, 0.688], ["Nb", 0.9109, 0.2567, 0.8307], ["O", 0.8361, 0.1778, 0.961], ["Nb", 0.5167, 0.2225, 0.7269], ["O", 0.7235, 0.7613, 0.7575], ["O", 0.5326, 0.716, 0.8055], ["O", 0.1779, 0.7296, 0.7355], ["O", 0.6616, 0.0021, 0.6864], ["O", 0.8143, 0.5233, 0.9081], ["Nb", 0.345, 0.918, 0.9303], ["Mg", 0.5025, 0.3438, 0.6648], ["O", 0.3618, 0.2265, 0.7429], ["O", 0.1915, 0.8461, 0.9579], ["O", 0.0027, 0.5041, 0.6414], ["Mg", 0.6412, 0.0525, 0.8824], ["Nb", 0.6831, 0.3916, 0.839], ["O", 0.3341, 0.6774, 0.6423], ["Nb", 0.6305, 0.8893, 0.8269], ["O", 0.6498, 0.7149, 0.9044], ["Nb", 0.5272, 0.6755, 0.7651], ["O", 0.312, 0.6634, 0.964], ["O", 0.7564, 0.107, 0.8484], ["O", 0.1895, 0.2338, 0.9161], ["Nb", 0.3176, 0.9976, 0.6687], ["O", 0.8964, 0.3056, 0.7938], ["O", 0.8389, 0.6731, 0.6434], ["Mg", 0.8285, 0.5117, 0.6625], ["Nb", 0.6824, 0.1694, 0.9392], ["O", 0.499, 0.0017, 0.9604], ["O", 0.8444, 0.353, 0.687], ["O", 0.2606, 0.0009, 0.9083], ["O", 0.4946, 0.4904, 0.7609], ["O", 0.2977, 0.3532, 0.6958], ["O", 0.3556, 0.51, 0.8653], ["Mg", 0.1567, 0.1806, 0.6673], ["O", 0.4234, 0.0177, 0.7379], ["O", 0.7019, 0.9856, 0.9178], ["O", 0.0882, 0.6248, 0.9105], ["O", 0.3262, 0.5112, 0.917], ["Nb", 0.8856, 0.7442, 0.7622], ["O", 0.9897, 0.032, 0.9555], ["Mg", 0.8111, 0.4022, 0.7687], ["O", 0.6629, 0.2389, 0.7497], ["Nb", 0.8293, 0.0288, 0.7044], ["Nb", 0.2041, 0.3657, 0.8817], ["O", 0.8422, 0.2062, 0.642], ["O", 0.0645, 0.3797, 0.9117], ["O", 0.4974, 0.9989, 0.6421], ["Nb", 0.0285, 0.5751, 0.7197], ["O", 0.9395, 0.0181, 0.8947], ["O", 0.8497, 0.3938, 0.8501], ["Mg", 0.9572, 0.8316, 0.6687], ["Nb", 0.9849, 0.3459, 0.667], ["Nb", 0.7788, 0.8736, 0.9254], ["O", 0.4882, 0.4986, 0.9634], ["O", 0.6638, 0.3424, 0.6439], ["O", 0.5321, 0.8611, 0.8616], ["O", 0.1532, 0.3454, 0.645], ["O", 0.6878, 0.3951, 0.8007], ["O", 0.8374, 0.6305, 0.9642], ["O", 0.4909, 0.1396, 0.6862], ["O", 0.1913, 0.9953, 0.6945], ["O", 0.514, 0.0774, 0.91], ["O", 0.9439, 0.8134, 0.9208], ["O", 0.0168, 0.0084, 0.6462], ["Mg", 0.6477, 0.5358, 0.8961], ["O", 0.6658, 0.3004, 0.9607], ["Mg", 0.4187, 0.1743, 0.8899], ["O", 0.6371, 0.8269, 0.6408], ["O", 0.7971, 0.8871, 0.8383], ["Mg", 0.223, 0.9417, 0.7356], ["Mg", 0.9674, 0.2546, 0.7584], ["O", 0.3529, 0.7708, 0.9132], ["Nb", 0.9998, 0.0323, 0.8559], ["O", 0.5358, 0.2387, 0.856], ["Mg", 0.1622, 0.6776, 0.6612], ["Mg", 0.4583, 0.6914, 0.889], ["Nb", 0.3618, 0.3581, 0.9395], ["Mg", 0.845, 0.7368, 0.8374], ["O", 0.7042, 0.5599, 0.8549], ["O", 0.9706, 0.4178, 0.7425], ["O", 0.4675, 0.4766, 0.6441], ["Nb", 0.5076, 0.8325, 0.6644], ["O", 0.5859, 0.3831, 0.7043], ["O", 0.1524, 0.2865, 0.7536], ["O", 0.3314, 0.2004, 0.9609], ["O", 0.477, 0.3613, 0.9088], ["O", 0.8876, 0.7063, 0.7997], ["Nb", 0.946, 0.651, 0.9325], ["Mg", 0.0195, 0.2198, 0.9398], ["Mg", 0.1017, 0.0187, 0.9225], ["O", 0.328, 0.162, 0.6455], ["O", 0.1819, 0.1969, 0.8629], ["Mg", 0.5969, 0.0301, 0.7575], ["O", 0.3362, 0.8424, 0.6849], ["O", 0.6254, 0.0006, 0.7993], ["Nb", 0.1909, 0.5589, 0.935], ["O", 0.0227, 0.5305, 0.9596], ["O", 0.0629, 0.3687, 0.8575], ["O", 0.3435, 0.5727, 0.7429], ["O", 0.7077, 0.8243, 0.9618], ["O", 0.0306, 0.8905, 0.851], ["Mg", 0.3607, 0.748, 0.7228], ["O", 0.8758, 0.5844, 0.7449], ["Mg", 0.6626, 0.1761, 0.6632], ["O", 0.4623, 0.6949, 0.6909], ["O", 0.8628, 0.8866, 0.7008], ["O", 0.7732, 0.251, 0.9059], ["Mg", 0.3366, 0.5091, 0.6666]]}, "structure_after_r2scan": {"lattice_angstrom": [[9.567, 5.524, 0.0], [-9.567, 5.524, 0.0], [0.0, 0.0, 46.49]], "sites_fractional": [["Ga", 0.9989, 0.4989, 0.6012], ["Ga", 0.1656, 0.8347, 0.602], ["Ga", 0.0022, 0.9994, 0.6069], ["Ga", 0.1672, 0.3352, 0.6039], ["Ga", 0.3339, 0.6668, 0.6019], ["Ga", 0.3334, 0.1671, 0.6044], ["Ga", 0.4982, 0.4984, 0.6058], ["Ga", 0.6665, 0.8311, 0.6012], ["Ga", 0.4994, 0.9985, 0.6019], ["Ga", 0.6656, 0.3343, 0.6042], ["Ga", 0.8331, 0.6675, 0.6047], ["Ga", 0.8344, 0.1677, 0.6022], ["N", 0.1666, 0.6675, 0.5892], ["N", 0.3337, 0.0018, 0.5895], ["N", 0.1671, 0.1677, 0.591], ["N", 0.3329, 0.4996, 0.5897], ["N", 0.4996, 0.8332, 0.5883], ["N", 0.4989, 0.3322, 0.5902], ["N", 0.6648, 0.663, 0.5899], ["N", 0.836, 0.0004, 0.5906], ["N", 0.6666, 0.1672, 0.5898], ["N", 0.8319, 0.4994, 0.5896], ["N", 0.9993, 0.8347, 0.5898], ["N", 0.0014, 0.3331, 0.5888], ["Ga", 0.1668, 0.667, 0.5473], ["Ga", 0.3334, 0.0009, 0.5476], ["Ga", 0.1665, 0.1665, 0.5486], ["Ga", 0.3336, 0.4995, 0.548], ["Ga", 0.4998, 0.8333, 0.547], ["Ga", 0.4997, 0.3333, 0.5484], ["Ga", 0.6661, 0.6649, 0.5481], ["Ga", 0.8348, 0.0002, 0.5481], ["Ga", 0.6667, 0.1674, 0.5477], ["Ga", 0.8325, 0.5001, 0.5479], ["Ga", 0.9992, 0.8337, 0.5481], ["Ga", 0.0008, 0.3334, 0.5473], ["N", 0.0, 0.5, 0.5339], ["N", 0.1667, 0.8333, 0.5339], ["N", 0.0, 0.0, 0.5339], ["N", 0.1667, 0.3333, 0.5339], ["N", 0.3333, 0.6667, 0.5339], ["N", 0.3333, 0.1667, 0.5339], ["N", 0.5, 0.5, 0.5339], ["N", 0.6667, 0.8333, 0.5339], ["N", 0.5, 0.0, 0.5339], ["N", 0.6667, 0.3333, 0.5339], ["N", 0.8333, 0.6667, 0.5339], ["N", 0.8333, 0.1667, 0.5339], ["Ga", 0.0, 0.5, 0.4918], ["Ga", 0.1667, 0.8333, 0.4918], ["Ga", 0.0, 0.0, 0.4918], ["Ga", 0.1667, 0.3333, 0.4918], ["Ga", 0.3333, 0.6667, 0.4918], ["Ga", 0.3333, 0.1667, 0.4918], ["Ga", 0.5, 0.5, 0.4918], ["Ga", 0.6667, 0.8333, 0.4918], ["Ga", 0.5, 0.0, 0.4918], ["Ga", 0.6667, 0.3333, 0.4918], ["Ga", 0.8333, 0.6667, 0.4918], ["Ga", 0.8333, 0.1667, 0.4918], ["N", 0.1667, 0.6667, 0.478], ["N", 0.3333, 1.0, 0.478], ["N", 0.1667, 0.1667, 0.478], ["N", 0.3333, 0.5, 0.478], ["N", 0.5, 0.8333, 0.478], ["N", 0.5, 0.3333, 0.478], ["N", 0.6667, 0.6667, 0.478], ["N", 0.8333, 1.0, 0.478], ["N", 0.6667, 0.1667, 0.478], ["N", 0.8333, 0.5, 0.478], ["N", 0.0, 0.8333, 0.478], ["N", 1.0, 0.3333, 0.478], ["Ga", 0.1667, 0.6667, 0.4359], ["Ga", 0.3333, 1.0, 0.4359], ["Ga", 0.1667, 0.1667, 0.4359], ["Ga", 0.3333, 0.5, 0.4359], ["Ga", 0.5, 0.8333, 0.4359], ["Ga", 0.5, 0.3333, 0.4359], ["Ga", 0.6667, 0.6667, 0.4359], ["Ga", 0.8333, 1.0, 0.4359], ["Ga", 0.6667, 0.1667, 0.4359], ["Ga", 0.8333, 0.5, 0.4359], ["Ga", 0.0, 0.8333, 0.4359], ["Ga", 1.0, 0.3333, 0.4359], ["N", 0.0, 0.5, 0.4222], ["N", 0.1667, 0.8333, 0.4222], ["N", 0.0, 0.0, 0.4222], ["N", 0.1667, 0.3333, 0.4222], ["N", 0.3333, 0.6667, 0.4222], ["N", 0.3333, 0.1667, 0.4222], ["N", 0.5, 0.5, 0.4222], ["N", 0.6667, 0.8333, 0.4222], ["N", 0.5, 0.0, 0.4222], ["N", 0.6667, 0.3333, 0.4222], ["N", 0.8333, 0.6667, 0.4222], ["N", 0.8333, 0.1667, 0.4222], ["Ga", 0.0, 0.5, 0.3801], ["Ga", 0.1667, 0.8333, 0.3801], ["Ga", 0.0, 0.0, 0.3801], ["Ga", 0.1667, 0.3333, 0.3801], ["Ga", 0.3333, 0.6667, 0.3801], ["Ga", 0.3333, 0.1667, 0.3801], ["Ga", 0.5, 0.5, 0.3801], ["Ga", 0.6667, 0.8333, 0.3801], ["Ga", 0.5, 0.0, 0.3801], ["Ga", 0.6667, 0.3333, 0.3801], ["Ga", 0.8333, 0.6667, 0.3801], ["Ga", 0.8333, 0.1667, 0.3801], ["N", 0.1667, 0.6667, 0.3663], ["N", 0.3333, 1.0, 0.3663], ["N", 0.1667, 0.1667, 0.3663], ["N", 0.3333, 0.5, 0.3663], ["N", 0.5, 0.8333, 0.3663], ["N", 0.5, 0.3333, 0.3663], ["N", 0.6667, 0.6667, 0.3663], ["N", 0.8333, 1.0, 0.3663], ["N", 0.6667, 0.1667, 0.3663], ["N", 0.8333, 0.5, 0.3663], ["N", 0.0, 0.8333, 0.3663], ["N", 1.0, 0.3333, 0.3663], ["H", 0.3333, 1.0, 0.3443], ["H", 0.1667, 0.1667, 0.3443], ["H", 0.3333, 0.5, 0.3443], ["H", 0.5, 0.8333, 0.3443], ["H", 0.6667, 0.6667, 0.3443], ["H", 0.6667, 0.1667, 0.3443], ["H", 0.8333, 0.5, 0.3443], ["H", 0.0, 0.8333, 0.3443], ["H", 1.0, 0.3333, 0.3443], ["Ga", 0.0012, 0.5031, 0.9994], ["Ga", 0.1686, 0.8351, 0.9987], ["Ga", 0.9975, 0.0041, 0.9955], ["Ga", 0.17, 0.3401, 0.0009], ["Ga", 0.3326, 0.666, 0.0025], ["Ga", 0.333, 0.1705, 0.0003], ["Ga", 0.5019, 0.5028, 0.0021], ["Ga", 0.6708, 0.8323, 0.0003], ["Ga", 0.4988, 0.9985, 0.0007], ["Ga", 0.6672, 0.3323, 0.9998], ["Ga", 0.8326, 0.6635, 0.0018], ["Ga", 0.8345, 0.1682, 0.0012], ["N", 0.1658, 0.6702, 0.0144], ["N", 0.3333, 0.0024, 0.0131], ["N", 0.1638, 0.1673, 0.0129], ["N", 0.3357, 0.5023, 0.0156], ["N", 0.5032, 0.8337, 0.0134], ["N", 0.5024, 0.334, 0.0139], ["N", 0.6687, 0.667, 0.0149], ["N", 0.8349, 0.0014, 0.0135], ["N", 0.6656, 0.1646, 0.014], ["N", 0.8332, 0.4956, 0.0145], ["N", 0.0015, 0.838, 0.0115], ["N", 0.0007, 0.3365, 0.0137], ["Ga", 0.1657, 0.6671, 0.056], ["Ga", 0.333, 0.0002, 0.0555], ["Ga", 0.1653, 0.1661, 0.0551], ["Ga", 0.3333, 0.4999, 0.0568], ["Ga", 0.5011, 0.8336, 0.0558], ["Ga", 0.5006, 0.3332, 0.0559], ["Ga", 0.6669, 0.6668, 0.0564], ["Ga", 0.8344, 0.0002, 0.0554], ["Ga", 0.6666, 0.1666, 0.0559], ["Ga", 0.8334, 0.4987, 0.056], ["Ga", 0.0009, 0.8353, 0.0547], ["Ga", 0.0002, 0.3343, 0.0558], ["N", 0.0, 0.5, 0.0696], ["N", 0.1667, 0.8333, 0.0696], ["N", 0.0, 0.0, 0.0696], ["N", 0.1667, 0.3333, 0.0696], ["N", 0.3333, 0.6667, 0.0696], ["N", 0.3333, 0.1667, 0.0696], ["N", 0.5, 0.5, 0.0696], ["N", 0.6667, 0.8333, 0.0696], ["N", 0.5, 0.0, 0.0696], ["N", 0.6667, 0.3333, 0.0696], ["N", 0.8333, 0.6667, 0.0696], ["N", 0.8333, 0.1667, 0.0696], ["Ga", 0.0, 0.5, 0.1117], ["Ga", 0.1667, 0.8333, 0.1117], ["Ga", 0.0, 0.0, 0.1117], ["Ga", 0.1667, 0.3333, 0.1117], ["Ga", 0.3333, 0.6667, 0.1117], ["Ga", 0.3333, 0.1667, 0.1117], ["Ga", 0.5, 0.5, 0.1117], ["Ga", 0.6667, 0.8333, 0.1117], ["Ga", 0.5, 0.0, 0.1117], ["Ga", 0.6667, 0.3333, 0.1117], ["Ga", 0.8333, 0.6667, 0.1117], ["Ga", 0.8333, 0.1667, 0.1117], ["N", 0.1667, 0.6667, 0.1255], ["N", 0.3333, 1.0, 0.1255], ["N", 0.1667, 0.1667, 0.1255], ["N", 0.3333, 0.5, 0.1255], ["N", 0.5, 0.8333, 0.1255], ["N", 0.5, 0.3333, 0.1255], ["N", 0.6667, 0.6667, 0.1255], ["N", 0.8333, 1.0, 0.1255], ["N", 0.6667, 0.1667, 0.1255], ["N", 0.8333, 0.5, 0.1255], ["N", 0.0, 0.8333, 0.1255], ["N", 1.0, 0.3333, 0.1255], ["Ga", 0.1667, 0.6667, 0.1676], ["Ga", 0.3333, 1.0, 0.1676], ["Ga", 0.1667, 0.1667, 0.1676], ["Ga", 0.3333, 0.5, 0.1676], ["Ga", 0.5, 0.8333, 0.1676], ["Ga", 0.5, 0.3333, 0.1676], ["Ga", 0.6667, 0.6667, 0.1676], ["Ga", 0.8333, 1.0, 0.1676], ["Ga", 0.6667, 0.1667, 0.1676], ["Ga", 0.8333, 0.5, 0.1676], ["Ga", 0.0, 0.8333, 0.1676], ["Ga", 1.0, 0.3333, 0.1676], ["N", 0.0, 0.5, 0.1814], ["N", 0.1667, 0.8333, 0.1814], ["N", 0.0, 0.0, 0.1814], ["N", 0.1667, 0.3333, 0.1814], ["N", 0.3333, 0.6667, 0.1814], ["N", 0.3333, 0.1667, 0.1814], ["N", 0.5, 0.5, 0.1814], ["N", 0.6667, 0.8333, 0.1814], ["N", 0.5, 0.0, 0.1814], ["N", 0.6667, 0.3333, 0.1814], ["N", 0.8333, 0.6667, 0.1814], ["N", 0.8333, 0.1667, 0.1814], ["Ga", 0.0, 0.5, 0.2235], ["Ga", 0.1667, 0.8333, 0.2235], ["Ga", 0.0, 0.0, 0.2235], ["Ga", 0.1667, 0.3333, 0.2235], ["Ga", 0.3333, 0.6667, 0.2235], ["Ga", 0.3333, 0.1667, 0.2235], ["Ga", 0.5, 0.5, 0.2235], ["Ga", 0.6667, 0.8333, 0.2235], ["Ga", 0.5, 0.0, 0.2235], ["Ga", 0.6667, 0.3333, 0.2235], ["Ga", 0.8333, 0.6667, 0.2235], ["Ga", 0.8333, 0.1667, 0.2235], ["N", 0.1667, 0.6667, 0.2372], ["N", 0.3333, 1.0, 0.2372], ["N", 0.1667, 0.1667, 0.2372], ["N", 0.3333, 0.5, 0.2372], ["N", 0.5, 0.8333, 0.2372], ["N", 0.5, 0.3333, 0.2372], ["N", 0.6667, 0.6667, 0.2372], ["N", 0.8333, 1.0, 0.2372], ["N", 0.6667, 0.1667, 0.2372], ["N", 0.8333, 0.5, 0.2372], ["N", 0.0, 0.8333, 0.2372], ["N", 1.0, 0.3333, 0.2372], ["H", 0.3333, 1.0, 0.2592], ["H", 0.1667, 0.1667, 0.2592], ["H", 0.3333, 0.5, 0.2592], ["H", 0.5, 0.8333, 0.2592], ["H", 0.6667, 0.6667, 0.2592], ["H", 0.6667, 0.1667, 0.2592], ["H", 0.8333, 0.5, 0.2592], ["H", 0.0, 0.8333, 0.2592], ["H", 1.0, 0.3333, 0.2592], ["O", 0.1347, 0.5068, 0.6898], ["Mg", 0.9273, 0.4172, 0.8897], ["Nb", 0.3206, 0.3615, 0.736], ["O", 0.1833, 0.8412, 0.6419], ["O", 0.5228, 0.8111, 0.7484], ["O", 0.9862, 0.1345, 0.8233], ["O", 0.8158, 0.061, 0.7422], ["O", 0.0475, 0.8777, 0.7537], ["O", 0.1792, 0.3662, 0.9616], ["O", 0.9899, 0.1812, 0.6897], ["O", 0.9882, 0.6478, 0.6882], ["Nb", 0.9039, 0.2442, 0.831], ["O", 0.8336, 0.1734, 0.9609], ["Nb", 0.5156, 0.2047, 0.7273], ["O", 0.7217, 0.7399, 0.7562], ["O", 0.5339, 0.7015, 0.8056], ["O", 0.1786, 0.7097, 0.7351], ["O", 0.6635, 0.9913, 0.6866], ["O", 0.8073, 0.5133, 0.9078], ["Nb", 0.3413, 0.9116, 0.9302], ["Mg", 0.5011, 0.337, 0.6656], ["O", 0.3592, 0.2071, 0.7433], ["O", 0.1905, 0.8436, 0.9581], ["O", 0.0049, 0.4959, 0.6413], ["Mg", 0.635, 0.0383, 0.8824], ["Nb", 0.676, 0.3805, 0.838], ["O", 0.3356, 0.6701, 0.642], ["Nb", 0.6255, 0.8739, 0.8268], ["O", 0.6461, 0.7074, 0.904], ["Nb", 0.5271, 0.6567, 0.765], ["O", 0.3079, 0.6591, 0.9637], ["O", 0.7509, 0.0933, 0.8485], ["O", 0.1838, 0.2258, 0.9164], ["Nb", 0.32, 0.9875, 0.6684], ["O", 0.8942, 0.2925, 0.7937], ["O", 0.8445, 0.6667, 0.6432], ["Mg", 0.8329, 0.5041, 0.662], ["Nb", 0.6789, 0.1627, 0.9391], ["O", 0.4964, 0.9974, 0.9601], ["O", 0.8488, 0.3478, 0.6871], ["O", 0.2572, 0.9942, 0.9083], ["O", 0.4927, 0.4711, 0.7611], ["O", 0.3007, 0.3377, 0.6949], ["O", 0.3476, 0.5, 0.8649], ["Mg", 0.1588, 0.1722, 0.6668], ["O", 0.4229, 0.0003, 0.7376], ["O", 0.6971, 0.977, 0.9181], ["O", 0.0817, 0.6162, 0.9101], ["O", 0.3214, 0.5054, 0.9167], ["Nb", 0.884, 0.725, 0.7623], ["O", 0.9861, 0.0258, 0.9557], ["Mg", 0.8096, 0.3844, 0.7683], ["O", 0.6651, 0.221, 0.7489], ["Nb", 0.831, 0.017, 0.7046], ["Nb", 0.1982, 0.3563, 0.8817], ["O", 0.8424, 0.1993, 0.6418], ["O", 0.06, 0.3727, 0.9121], ["O", 0.4983, 0.9907, 0.642], ["Nb", 0.0271, 0.5565, 0.7195], ["O", 0.9337, 0.0079, 0.8951], ["O", 0.8406, 0.3801, 0.8497], ["Mg", 0.9633, 0.8245, 0.6686], ["Nb", 0.9874, 0.3364, 0.6667], ["Nb", 0.774, 0.8646, 0.9254], ["O", 0.4849, 0.4934, 0.963], ["O", 0.6636, 0.3354, 0.6442], ["O", 0.527, 0.8478, 0.8616], ["O", 0.1531, 0.3372, 0.6446], ["O", 0.6829, 0.3794, 0.7997], ["O", 0.8308, 0.6227, 0.964], ["O", 0.4923, 0.1269, 0.6865], ["O", 0.1912, 0.979, 0.6943], ["O", 0.5099, 0.0692, 0.9096], ["O", 0.9392, 0.8044, 0.921], ["O", 0.0209, 0.0009, 0.6458], ["Mg", 0.6421, 0.5277, 0.8954], ["O", 0.6631, 0.2956, 0.9602], ["Mg", 0.4146, 0.1677, 0.8895], ["O", 0.636, 0.8187, 0.6402], ["O", 0.7946, 0.8761, 0.8379], ["Mg", 0.2213, 0.9198, 0.735], ["Mg", 0.9678, 0.2378, 0.7592], ["O", 0.3447, 0.762, 0.9127], ["Nb", 0.9943, 0.0223, 0.8561], ["O", 0.5274, 0.2297, 0.8551], ["Mg", 0.1643, 0.6684, 0.6615], ["Mg", 0.4519, 0.6817, 0.889], ["Nb", 0.3569, 0.3524, 0.9395], ["Mg", 0.8433, 0.7265, 0.8371], ["O", 0.6993, 0.5494, 0.8542], ["O", 0.9716, 0.399, 0.742], ["O", 0.4674, 0.4689, 0.6439], ["Nb", 0.5089, 0.8233, 0.6644], ["O", 0.5802, 0.3674, 0.7054], ["O", 0.1522, 0.2705, 0.7524], ["O", 0.3275, 0.1951, 0.9608], ["O", 0.4688, 0.3552, 0.9081], ["O", 0.8858, 0.6893, 0.8], ["Nb", 0.9387, 0.64, 0.9323], ["Mg", 0.0162, 0.213, 0.9399], ["Mg", 0.0974, 0.0105, 0.9229], ["O", 0.3306, 0.1529, 0.6455], ["O", 0.1759, 0.1877, 0.8631], ["Mg", 0.5972, 0.0122, 0.7571], ["O", 0.3373, 0.8311, 0.6848], ["O", 0.6219, 0.9854, 0.7992], ["Nb", 0.1869, 0.554, 0.9347], ["O", 0.0179, 0.5239, 0.9595], ["O", 0.0537, 0.3563, 0.8583], ["O", 0.3472, 0.5548, 0.7417], ["O", 0.7035, 0.8164, 0.9619], ["O", 0.0279, 0.8826, 0.8513], ["Mg", 0.3617, 0.7295, 0.7225], ["O", 0.876, 0.5665, 0.7447], ["Mg", 0.6644, 0.169, 0.6633], ["O", 0.4646, 0.6838, 0.6904], ["O", 0.8647, 0.8761, 0.7001], ["O", 0.768, 0.2409, 0.9056], ["Mg", 0.3361, 0.4995, 0.6668]]}, "definitions": "The barrier for holes is the channel's valence edge less the insulator's, and that for electrons is the insulator's conduction edge less the channel's. By our own rule, the glass's valence edge passes over one filled level for every 20 anions, which in oxides usually puts it 0.2 to 0.7 eV under the highest, and with nitrogen can put it further. Its conduction edge passes over up to as many empty levels that are spread over fewer than ten atoms.", "run_times": ["r²SCAN and HSE06 on the channel's crystal (4 atoms): 11 s on 16 vCPUs (Intel Xeon).", "melt, quench and vibrations of the glass with PET-MAD, 6 runs (110 atoms): 2,274 to 3,875 s each on 4 vCPUs (AMD EPYC).", "r²SCAN relaxation of the glass in the DFT code, 6 runs (110 atoms): 249 to 923 s each on 16 vCPUs (AMD EPYC, Intel Xeon).", "levels of the glass in the DFT code, once with HSE06 and twice with dielectric-dependent PBE0, 6 runs (110 atoms): 264 to 522 s each on 16 vCPUs (AMD EPYC, Intel Xeon).", "melt and quench of the insulator on the channel with PET-MAD, 10 runs (287 atoms): 657 to 1,606 s each on 16 vCPUs (AMD EPYC, Intel Xeon).", "r²SCAN relaxation of the stack in the DFT code, 10 runs (377 atoms): 458 to 777 s each on 16 vCPUs (AMD EPYC, Intel Xeon)."]}